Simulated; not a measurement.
{"property": "hyperfine couplings of a paramagnetic defect, as ESR and ENDOR would see them", "host": "α-quartz SiO₂", "formula": "SiO2", "defect": "Zr on a site of Si next to an interstitial O", "symbol": "Zr_Si–O_i", "charge": -1, "spin_S": "1/2", "method": "Every coupling is calculated by DFT, and not measured, in the plane-wave PAW program VASP 6.6.1 (a patched build), with the tensors as in Szász, Hornos, Marsman and Gali (Phys. Rev. B 88, 075202). Each is under its method's name: the screened hybrid HSE06; DD-PBE0, an unscreened hybrid with a share of 1/ε∞ = 0.417 of exact exchange (with ε∞ from r²SCAN in our DFT code); the meta-GGA r²SCAN; or the GGA PBEsol. With less exact exchange a trapped carrier tends to spread further. The cell has 144 sites, on r²SCAN's lattice from our DFT code, with the Γ point alone, a cutoff of 400 eV and the PAW files O, Si_GW and Zr_sv_GW. The starting structure and the spin came from an earlier search over sites, shapes and spins, in r²SCAN and HSE06 in our DFT code. HSE06 relaxed it at that spin, aiming at forces under 0.05 eV/Å. Each method was then made self-consistent at that one structure and spin, from HSE06's orbitals. The contact term includes VASP's perturbative term for the core's polarisation at O, which VASP finds with a GGA's potential in every method. It leaves out the frozen core's polarisation at Si and Zr. The calculation is scalar-relativistic, with no spin–orbit coupling, and so has no g shift and no orbital term. It has no vibrations either. Nuclear spins, moments and abundances are from EasySpin's table, after Stone (IAEA INDC(NDS)-0658 and 0650).", "lab_check": "For nuclei other than transition-metal guests' own, the method passed its check against 73 measured couplings of 45 centres: HSE06's median error in a coupling's size was 7%, with 65 within 30%. DD-PBE0's was 7%, r²SCAN's 10% and PBEsol's 19%. HSE06's median error in 16 measured quadrupole couplings' sizes was 8%, and 58 of 71 centres had the point group of their source's model. Signs weren't checked, and many of the measured values were read from abstracts or from others' tables. Another 8 measured centres have no finished calculation.", "known_error": "In tests in HSE06 on a few centres, the largest coupling of the atom with the most spin changed by up to 7% in a cell twice as large (5 centres, in SiC, AlN, Si₃N₄ and HfO₂), by up to 3% with a higher cutoff and finer grids (9 centres), and by under 1% when relaxed further (10). In the first two of those tests, weaker couplings changed by up to 11% and 6%. All of those were at the Γ point. For five more centres in smaller cells of InGaZnO₄, In₂O₃ and ZnO, three of them at a mean-value point, the higher cutoff and finer grids changed none by over 4%. In narrower gaps the spin reaches further, and the errors are larger: for Se⁺ in Si, in PBEsol, 512 sites on a mesh changed the nearest Si's coupling by about 20%, and a weaker one by over a factor of two. Each PAW file was tested on a few small radicals or free ions, against all-electron X2C in PySCF in the same functional, with the coupling's operator by our own code. Each isotope below has VASP's error in a for the worst test with s-like spin, and for the worst with pure p or d spin, whose a comes from polarisation alone, where there was such a test. Those errors are percentages of the all-electron HSE06 value, and a positive one lies on the side away from zero. With p or d spin, much of r²SCAN's and PBEsol's difference from HSE06 in a is this error in the core's treatment, so b and the atoms' spins compare the functionals more fairly. The field gradients weren't tested in that way. Quadrupole couplings of B, Zn, Ga, Ge and In may be somewhat off. Searching 61 defects again, with three times the random moves, found a lower state at 7 of their 183 stable charges (4%).", "definitions": "Couplings are for H = S·A·I, with the state's whole spin S, and include the sign of the isotope's magnetic moment. The isotropic part a is the contact term. The axial part b is half of the dipolar principal value of largest size, so an axial tensor has a + 2b along its axis and a − b across it. At g = 2, 28.0 MHz splits a line by 1 mT. Vzz is the electric field gradient's principal value of largest size, and η is |Vxx − Vyy|/|Vzz|. In the methods other than HSE06, b and Vzz are from the principal values whose axes lie nearest to HSE06's. An atom's spin is the net spin, in electrons, of all the space that is nearer to it than to any other atom, so a vacancy's is shared among its neighbours. The parts by angular momentum are those within its PAW sphere, which misses much of a diffuse orbital and can take in some of a neighbour's. Places are in Å from the defect's middle. They and the axes are in the Cartesian frame of the primitive cell below. A small v is a vacancy.", "notes": ["A small a of Zr is rough, and wasn't used in finding the point group. The couplings were calculated with VASP's fine grid doubled. "], "structure_in_HSE06": {"in_words": "One O lies between the sites, with 1 Si at 1.79 Å, 1 O at 2.04 Å and 1 Zr at 2.06 Å. One Zr lies on a 4-fold site of Si, with 5 O at 1.95 to 2.06 Å. One O lies between the sites, with 1 Si at 1.68 Å, 1 O at 2.04 Å and 1 Zr at 2.05 Å. A 2-fold site of O is empty, 1.20 Å from the O, 1.36 Å from the Zr and 1.03 Å from the O. A host's atom between the sites, with an empty site beside it, has sometimes just swung aside, with its bonds whole.", "atoms_as_element_x_y_z_spin": ["O 0.26 -1.08 0.41 0.59", "Zr 0.64 0.95 0.46 -0.02", "O -0.84 0.19 -0.75 0.43", "Si -0.27 -1.29 -1.28 -0.01", "O 1.85 1.71 -0.87 0.00", "O -0.38 2.38 1.30 0.00", "O 1.94 0.50 1.88 0.00"]}, "spin_on_all_atoms_by_element": {"HSE06": {"O": 1.04, "Si": -0.01, "Zr": -0.02}, "DD-PBE0": {"O": 1.04, "Si": -0.02, "Zr": -0.03}, "r²SCAN": {"O": 1.03, "Si": -0.01, "Zr": -0.02}, "PBEsol": {"O": 1.02, "Si": -0.01, "Zr": -0.01}}, "isotopes": {"¹⁷O": {"I": "5/2", "γ/2π_MHz/T": -5.774, "Q_barn": -0.0256, "natural_abundance_percent": 0.038, "tests_on_radicals": {"with s-like spin": {"all_electron_a_in_HSE06_MHz": -275, "VASP's_error_percent": {"HSE06": 3, "r²SCAN": 15, "PBEsol": 6}}, "with pure p spin": {"all_electron_a_in_HSE06_MHz": -58.8, "VASP's_error_percent": {"HSE06": 5, "r²SCAN": 69, "PBEsol": 19}}, "VASP's_error_in_b_in_HSE06_percent": 2}}, "⁹¹Zr": {"I": "5/2", "γ/2π_MHz/T": -3.975, "Q_barn": -0.176, "natural_abundance_percent": 11.22, "tests_on_radicals": {"with pure d spin": {"all_electron_a_in_HSE06_MHz": 241, "VASP's_error_percent": {"HSE06": 16, "r²SCAN": 58}}, "with s-like spin": {"all_electron_a_in_HSE06_MHz": -255, "VASP's_error_percent": {"HSE06": -12, "r²SCAN": -9, "PBEsol": -10}}, "VASP's_error_in_b_in_HSE06_percent": 0}}, "²⁹Si": {"I": "1/2", "γ/2π_MHz/T": -8.465, "natural_abundance_percent": 4.6832, "tests_on_radicals": {"with s-like spin": {"all_electron_a_in_HSE06_MHz": -416, "VASP's_error_percent": {"HSE06": 1, "r²SCAN": -5, "PBEsol": 2}}, "with pure p spin": {"all_electron_a_in_HSE06_MHz": -145, "VASP's_error_percent": {"HSE06": 3, "r²SCAN": -15, "PBEsol": 8}}, "VASP's_error_in_b_in_HSE06_percent": -1}}}, "about_the_shells": "No symmetry was imposed on the runs. The approximate point group has those of the crystal's operations that keep the nearby atoms within 0.07 Å (0.2 Å in a flexible network, if its bonds match), and the main spins and their couplings within 15%, in HSE06 or on a mesh if one was run. Spins and tensors are averaged over it, since the supercell and its k-point often have less symmetry than the defect. Where they split like nuclei by more than that, the group found is too low. A shell is the nuclei of one element that lie about as far from the defect's middle and whose principal values match within about 5% of the largest, by symmetry or by chance. Its values are their mean, and its place, neighbours and axis are those of one of them. Only the defect's own atoms, those with the most spin and the most strongly coupled are given, and none that lies nearly as close to the defect's image in the next cell. The values are for one frozen structure, whose spin can be gathered on fewer atoms than ESR finds. A real centre that hops or tunnels between like distortions shows their average, and one on another of the host's sites may differ.", "approximate_point_group": "C1", "shells": [{"nucleus": "¹⁷O", "count": 1, "role": "the defect's own and the one with the most spin in HSE06", "place_Å": "0.26 -1.08 0.41", "neighbours": "1 Si at 1.79 Å, 1 O at 2.04 Å and 1 Zr at 2.06 Å", "spin_on_each_atom": {"HSE06": 0.586, "DD-PBE0": 0.618, "r²SCAN": 0.572, "PBEsol": 0.541}, "spin_in_its_sphere_in_HSE06": {"s": 0.008, "p": 0.506}, "isotropic_a_MHz": {"HSE06": -31.0, "DD-PBE0": -40.9, "r²SCAN": -66.2, "PBEsol": -18.4}, "core's_part_of_a_in_HSE06_MHz": 83.7, "axial_b_MHz": {"HSE06": -96.9, "DD-PBE0": -103, "r²SCAN": -94.8, "PBEsol": -86.9}, "principal_values_in_HSE06_MHz": [-225, 66.2, 65.5], "axis_of_b_in_HSE06": "0.73 -0.58 0.35", "quadrupole_coupling_eQVzz/h_MHz": {"HSE06": -8.52, "DD-PBE0": -9.34, "r²SCAN": -8.11, "PBEsol": -7.22}, "η_in_HSE06": 0.47}, {"nucleus": "¹⁷O", "count": 1, "role": "the defect's own", "place_Å": "-0.84 0.19 -0.74", "from_the_nearest_atom_with_the_most_spin_Å": 2.04, "neighbours": "1 Si at 1.68 Å and 1 Zr at 2.05 Å", "spin_on_each_atom": {"HSE06": 0.426, "DD-PBE0": 0.413, "r²SCAN": 0.426, "PBEsol": 0.429}, "spin_in_its_sphere_in_HSE06": {"s": 0.006, "p": 0.373}, "isotropic_a_MHz": {"HSE06": -24.2, "DD-PBE0": -32.7, "r²SCAN": -48.2, "PBEsol": -13.9}, "core's_part_of_a_in_HSE06_MHz": 63.1, "axial_b_MHz": {"HSE06": -73.0, "DD-PBE0": -72.1, "r²SCAN": -72.7, "PBEsol": -70.2}, "principal_values_in_HSE06_MHz": [-170, 49.6, 48.1], "axis_of_b_in_HSE06": "0.37 -0.57 0.73", "quadrupole_coupling_eQVzz/h_MHz": {"HSE06": -4.84, "DD-PBE0": -4.74, "r²SCAN": -4.73, "PBEsol": -4.6}, "η_in_HSE06": 0.54}, {"nucleus": "⁹¹Zr", "count": 1, "role": "the defect's own", "place_Å": "0.64 0.95 0.46", "from_the_nearest_atom_with_the_most_spin_Å": 2.06, "neighbours": "5 O at 1.95 to 2.06 Å", "spin_on_each_atom": {"HSE06": -0.022, "DD-PBE0": -0.027, "r²SCAN": -0.019, "PBEsol": -0.013}, "spin_in_its_sphere_in_HSE06": {"s": -0.004, "p": -0.001, "d": -0.016}, "isotropic_a_MHz": {"HSE06": 24.4, "DD-PBE0": 25.9, "r²SCAN": 21.6, "PBEsol": 18.9}, "axial_b_MHz": {"HSE06": 0.91, "DD-PBE0": 0.91, "r²SCAN": 0.98, "PBEsol": 1.0}, "principal_values_in_HSE06_MHz": [26.2, 23.9, 23.0], "axis_of_b_in_HSE06": "0.87 -0.11 -0.49", "quadrupole_coupling_eQVzz/h_MHz": {"HSE06": -36.6, "DD-PBE0": -37.4, "r²SCAN": -36.1, "PBEsol": -35.2}, "η_in_HSE06": 0.43}, {"nucleus": "²⁹Si", "count": 1, "place_Å": "-0.27 -1.29 -1.28", "from_the_nearest_atom_with_the_most_spin_Å": 1.79, "neighbours": "5 O at 1.66 to 1.79 Å", "spin_on_each_atom": {"HSE06": -0.013, "DD-PBE0": -0.016, "r²SCAN": -0.012, "PBEsol": -0.008}, "spin_in_its_sphere_in_HSE06": {"s": -0.005, "p": -0.007, "d": -0.001}, "isotropic_a_MHz": {"HSE06": 42.4, "DD-PBE0": 51.0, "r²SCAN": 37.2, "PBEsol": 31.1}, "axial_b_MHz": {"HSE06": -1.28, "DD-PBE0": -1.47, "r²SCAN": -1.13, "PBEsol": -0.94}, "principal_values_in_HSE06_MHz": [44.2, 43.1, 39.8], "axis_of_b_in_HSE06": "0.60 -0.58 0.56"}, {"nucleus": "¹⁷O", "count": 1, "place_Å": "2.51 -2.04 1.22", "from_the_nearest_atom_with_the_most_spin_Å": 2.57, "neighbours": "2 Si at 1.59 to 1.62 Å", "spin_on_each_atom": {"HSE06": 0.017, "DD-PBE0": 0.015, "r²SCAN": 0.021, "PBEsol": 0.024}, "spin_in_its_sphere_in_HSE06": {"s": 0.002, "p": 0.013}, "isotropic_a_MHz": {"HSE06": -14.3, "DD-PBE0": -13.9, "r²SCAN": -17.1, "PBEsol": -15.9}, "core's_part_of_a_in_HSE06_MHz": 2.02, "axial_b_MHz": {"HSE06": -3.05, "DD-PBE0": -2.79, "r²SCAN": -3.63, "PBEsol": -3.88}, "principal_values_in_HSE06_MHz": [-20.4, -11.3, -11.2], "axis_of_b_in_HSE06": "0.89 -0.23 0.39", "quadrupole_coupling_eQVzz/h_MHz": {"HSE06": -5.59, "DD-PBE0": -5.69, "r²SCAN": -5.32, "PBEsol": -5.25}, "η_in_HSE06": 0.02}, {"nucleus": "²⁹Si", "count": 1, "place_Å": "2.41 -0.93 2.39", "from_the_nearest_atom_with_the_most_spin_Å": 2.92, "neighbours": "4 O at 1.59 to 1.63 Å", "spin_on_each_atom": {"HSE06": 0.0, "DD-PBE0": -0.001, "r²SCAN": 0.0, "PBEsol": 0.0}, "isotropic_a_MHz": {"HSE06": 1.25, "DD-PBE0": 1.25, "r²SCAN": 1.33, "PBEsol": 1.4}, "axial_b_MHz": {"HSE06": -0.44, "DD-PBE0": -0.46, "r²SCAN": -0.44, "PBEsol": -0.43}, "principal_values_in_HSE06_MHz": [1.72, 1.66, 0.38], "axis_of_b_in_HSE06": "0.69 0.13 0.71"}], "agreement_between_methods": {"about": "Each is against HSE06. The overlap is 1 − Σ|s − s′|/Σ(|s| + |s′|) over all atoms, and is 1 where their spins are the same. The counts and the mean are over the shells above that have a principal value of 5 MHz or more in HSE06, and the mean is of the changes' sizes, in the principal value whose axis lies nearest to that of HSE06's largest.", "DD-PBE0": {"overlap_of_the_atoms'_spins": 0.97, "shells_with_the_same_sign_of_a": "5 of 5", "same_strongest_shell": true, "mean_change_in_the_largest_principal_value_percent": 9}, "r²SCAN": {"overlap_of_the_atoms'_spins": 0.99, "shells_with_the_same_sign_of_a": "5 of 5", "same_strongest_shell": true, "mean_change_in_the_largest_principal_value_percent": 14}, "PBEsol": {"overlap_of_the_atoms'_spins": 0.96, "shells_with_the_same_sign_of_a": "5 of 5", "same_strongest_shell": true, "mean_change_in_the_largest_principal_value_percent": 17}}, "host_crystal": {"space_group": "P3_221", "primitive_cell_Å": ["4.9192 0.0000 0.0000", "-2.4596 4.2602 0.0000", "0.0000 0.0000 5.4160"], "supercell_matrix": [[-2, 1, 0], [-2, -3, 0], [2, 1, 2]], "nearest_image_Å": 13}, "run_times": ["a rough start in PBEsol or PBEsol+U, an HSE06 relaxation, and the couplings in HSE06 and then in the three other methods, in VASP (145 atoms): 6,705 s on 16 vCPUs (Intel Xeon)."]}